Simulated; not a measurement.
{"formula": "Pt3Ga2As", "space_group": "Cmcm", "property": "electric field gradients and quadrupole couplings", "method": {"name": "r²SCAN", "program": "dft", "known_error": "In our tests on 74 crystals, 83 quadrupole couplings of various elements lay typically 10% from the measured ones, and within 25% four times in five, though small ones can be far off."}, "notes": ["The gradients are for atoms at rest. Vzz is the tensor's principal value of largest size. A coupling is the size of eQVzz/h, for the isotope's tabulated quadrupole moment Q (Stone, IAEA, INDC(NDS)-0833, 2021). A site's number counts its element's sites in the structure's order.", "Spin–orbit coupling is left out, which can move the gradients at and beside Pt. In our tests it moved some heavy elements' by next to nothing, and Bi's in Bi₂Se₃ by over half."], "caution": "Some of these results are doubtful; see the notes after them.", "structure": {"cell": {"a": 11.564, "b": 6.559, "c": 5.419}, "sites": [["Pt", "4a", 0, 0, 0], ["Pt", "8e", 0.3357, 0, 0], ["Ga", "8g", 0.1719, 0.1608, 0.25], ["As", "4c", 0, 0.6755, 0.25]], "relaxed_in": "r²SCAN", "starting_structure": "a guess, made by putting other elements into a known structure and scaling its cell"}, "values": {"sites": {"Pt1": {"Vzz_1e21_V_per_m2": null}, "Pt2": {"Vzz_1e21_V_per_m2": null}, "Ga": {"Vzz_1e21_V_per_m2": -3.99, "asymmetry": 0.6, "isotope": "69Ga", "quadrupole_coupling_size_MHz": 16.5, "highest_NQR_line_MHz": 8.72}, "As": {"Vzz_1e21_V_per_m2": 3.56, "asymmetry": 0.7, "Vzz_axis": "along a", "isotope": "75As", "quadrupole_coupling_size_MHz": 26.8, "highest_NQR_line_MHz": 14.4}}}, "ground_state": {"method": "r²SCAN", "program": "dft", "energy_above_hull_meV_per_atom": 71, "magnetic_order": "none"}, "notes_on_the_results": {"notes": ["In 10²¹ V/m², Vzz comes out as −20.6 (asymmetry 0.49) at Pt1 and −20.9 (asymmetry 0.29) at Pt2. That isn't given as a value, since it's what is left of large parts that cancel, on which our codes have disagreed.", "At As, a coarser mesh of k-points changes the gradient by 6%.", "By Löwdin's projections, As's p orbital along the axis of Vzz holds 1.11 electrons, and the two across it 1.15 each on average. These counts move charge from anions to cations, so they compare only between sites with like neighbours, and to about 0.03 electron. In our tests an imbalance of under 0.2 electron followed the gradient poorly.", "At Ga, a coarser mesh of k-points may change the gradient by up to a quarter, or by 0.04 × 10²¹ V/m² where it is small."]}, "run_times": {"this_property": ["r²SCAN single point with electric field gradients, 2 runs (12 atoms): 10 s (504 k-points) and 19 s (1,000 k-points) on 16 vCPUs (AMD EPYC).", "r²SCAN single point (12 atoms, 504 k-points): 17 s on 16 vCPUs (AMD EPYC).", "Together these used 12 vCPU-minutes."]}}